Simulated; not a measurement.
{"formula": "ZrVO4F", "space_group": "C2/m", "property": "band gap under pressure", "method": {"name": "r²SCAN, from cells of slightly less and more volume with the shape and atoms relaxed, at 0 K", "program": "dft", "known_error": "In our tests of r²SCAN on nine mostly stiff crystals without moments, the gap's dE/d ln V was on average 1.0 eV from the measured one and its dE/dP 7 meV per GPa, though a soft crystal's error per GPa can be many times that."}, "notes": ["The remaining notes are on the crystal's structure and ground state.", "In our tests on thirteen oxides of pentavalent V, the gap in r²SCAN was from 13% narrower than the measured one to 30% wider, and more often wider."], "values": {"gap_slope_with_pressure_meV_per_GPa": 12.9, "gap_slope_with_log_volume_eV": -1.64, "least_direct_gap_slope_with_log_volume_eV": -2.08, "hydrostatic_bulk_modulus_GPa": 127}, "structure": {"cell": {"a": 9.01, "b": 6.784, "c": 6.507, "beta": 108.56}, "sites": [["Zr", "4i", 0.2148, 0, 0.1036], ["V", "4i", 0.3476, 0, 0.71], ["O", "4i", 0.252, 0, 0.4448], ["O", "4i", 0.4578, 0, 0.2356], ["O", "8j", 0.2061, 0.3087, 0.1509], ["F", "4i", 0.0165, 0, 0.8296]], "relaxed_in": "r²SCAN", "starting_structure": "a calculated one from the Alexandria database"}, "ground_state": {"method": "r²SCAN", "program": "dft", "energy_above_hull_meV_per_atom": 0, "band_gap_eV": 3.06, "magnetic_order": "none"}, "notes_on_the_results": {"notes": ["With 2% less and more volume (steps of 0.02 in ln V), and the shape and atoms relaxed, the pressure changes by +2.62 and −2.47 GPa, which is a bulk modulus of 127 GPa. Each 1% of volume changes a by 0.36%, b by 0.33% and c by 0.39%, and the angles too.", "The r²SCAN gap changes by +35 meV when squeezed and by −31 meV when stretched, so dE/d ln V is −1.64 eV and dE/dP is 12.9 meV per GPa.", "The least direct gap changes by +45 meV when squeezed and by −38 meV when stretched, so its dE/d ln V is −2.08 eV and its dE/dP is 16.3 meV per GPa."]}, "run_times": {"this_property": ["r²SCAN relaxation in a fixed cell, 7 runs (14 atoms, 192 k-points): from 11 s (3 steps) to 30 s (7 steps) on 16 vCPUs (AMD EPYC), summing to 2.1 min.", "r²SCAN single point with band energies, 3 runs (14 atoms, 48 k-points, bands at 62 k-points): 8 to 18 s each on 4 vCPUs (AMD EPYC), summing to 34 s.", "Together these used 37 vCPU-minutes."]}}